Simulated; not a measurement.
{"formula": "RbAuTe", "space_group": "P6_3/mmc", "property": "relaxed structure and formation energy", "method": {"name": "r²SCAN+rVV10", "program": "our DFT code", "known_error": "On compounds with a large volume per atom in our tests, it missed measured formation enthalpies by 0.06 eV per atom and volumes by 1.7% on average. Its competing phases and elements may have used any of our builds. Put on one zero, their energies agreed within 0.13 meV per atom in nine of ten, but about one magnetic run in fifty ended in another state."}, "notes": ["A learned potential took the relaxation's first steps, and DFT finished it. No distortion of lower symmetry was looked for, except any that an order of spins or orbitals brings, so the crystal may be unstable against one.", "The values with spin–orbit coupling rest on a further run, with no atom moved. All the others leave it out. In our tests on six compounds, our DFT code and VASP differed by 0.01 eV per atom on average in the coupling's effect on the formation energy.", "The hull is built from a list of measured and predicted phases of these elements, in the same method. Most of those were relaxed by a learned potential and then loosely by DFT, which in a few left the potential's cell as it was.", "In our tests the cohesive energies of 22 transition metals missed by 0.4 eV per atom on average, and a compound carries its elements' errors in proportion.", "The measured crystal that matches it was made under high pressure, and may be only metastable at normal pressure.", "The formation energy is relative to bcc Rb, fcc Au and trigonal Te."], "caution": "Some of these results are doubtful; see the notes after them.", "values": {"formation_energy_eV_per_atom": -0.737, "energy_above_hull_meV_per_atom": 0, "cohesive_energy_eV_per_atom": 3.12, "band_gap_eV": 0.0, "states_at_fermi_level_per_eV_per_atom": 0.02, "unenhanced_sommerfeld_coefficient_mJ_per_K2_per_mol_of_atoms": 0.05, "density_g_per_cm3": 6.92, "volume_Å3_per_atom": 32.78, "magnetic_order": "none", "formation_energy_with_spin_orbit_eV_per_atom": -0.724, "band_gap_with_spin_orbit_eV": 0.0, "states_at_fermi_level_with_spin_orbit_per_eV_per_atom": 0.018, "dimensions_of_bonding": 3, "is_polar": false, "nearest_neighbours_Å": {"Au–Te": 2.72, "Rb–Au": 3.73}, "neighbours": {"Rb": "6 Au at 3.73 Å and 6 Te at 3.73 Å [RbTe₆ octahedron, angles 78 to 102°]", "Au": "3 Te at 2.72 Å and 6 Rb at 3.73 Å [AuTe₃ trigonal plane]", "Te": "3 Au at 2.72 Å and 6 Rb at 3.73 Å [TeAu₃Rb₆ tricapped trigonal prism]"}, "lowest_mixture_of_other_formulas": [{"formula": "Rb3AuTe2", "space_group": "R-3c", "share_of_atoms": 0.5, "formation_energy_eV_per_atom": -0.981, "structure_is_from": "Alexandria"}, {"formula": "RbAuTe2", "space_group": "P4/mbm", "share_of_atoms": 0.333, "formation_energy_eV_per_atom": -0.597, "structure_is_from": "Alexandria"}, {"formula": "Au", "share_of_atoms": 0.167}], "energy_above_that_mixture_meV_per_atom": -48}, "measured": ["Measured at an unlisted temperature: a = 4.681 Å and c = 10.375 Å (Range et al., Journal of Alloys and Compounds, 1994; COD 1510282). That crystal was made under high pressure. The relaxed volume is 0.1% smaller.", "Measured: volume 32.81 Å³/atom (diffraction)."], "structure": {"cell": {"a": 4.713, "c": 10.223}, "sites": [["Rb", "2a", 0, 0, 0], ["Au", "2c", "1/3", "2/3", 0.25], ["Te", "2d", "1/3", "2/3", 0.75]], "relaxed_in": "r²SCAN+rVV10", "before_relaxation": {"source": "a measured one from the Crystallography Open Database", "space_group": "P6_3/mmc", "cell": {"a": 4.681, "c": 10.375}, "sites": [["Rb", "2a", 0, 0, 0], ["Au", "2c", "1/3", "2/3", 0.25], ["Te", "2d", "1/3", "2/3", 0.75]]}}, "notes_on_the_results": {"notes": ["The states at the Fermi level are averaged over about 0.1 eV. The mesh of k-points doesn't resolve so few, so they and the Sommerfeld coefficient are only rough.", "Through its 3 Te, Au shares corners with 6 Au (Au–Te–Au 120°). That count leaves out Rb.", "Another structure of this formula, a measured one (COD 1510283) in space group Pmma, lies 4 meV per atom below the crystal, which counts as a tie, and its volume is about 8% larger.", "The relaxed crystal is itself among the listed phases, one from the Materials Project, and the Materials Project or the COD lists a sample in its space group.", "No lower state came from starting with parallel spins.", "It has no gap, as the valence and conduction bands overlap, by at least 0.07 eV.", "With spin–orbit coupling it has no gap, as the valence and conduction bands overlap by at least 0.02 eV. Without it there is none, as they overlap by at least 0.07 eV. The two overlaps come from different k-points, so a change in them needn't all be the coupling's.", "Its bands, in r²SCAN+rVV10, touch or overlap only slightly, and that functional can close a real gap."]}, "run_times": {"relaxation_and_ground_state": ["Our DFT code, r²SCAN+rVV10 single point, 5 runs (6 atoms): from 9 s (75 k-points, spin-polarised) to 14 s (605 k-points) on 4 vCPUs (AMD EPYC), summing to 60 s.", "Our DFT code, r²SCAN+rVV10 relaxation (6 atoms, 256 k-points, 5 steps): 19 s on 4 vCPUs (AMD EPYC).", "Our DFT code, r²SCAN+rVV10 single point with band energies, 2 runs (6 atoms, 324 k-points): 11 s (bands at 115 k-points) and 22 s (bands at 320 k-points) on 16 vCPUs (AMD EPYC).", "Our DFT code, r²SCAN+rVV10 single point with band energies, 2 runs (6 atoms, 324 k-points): 11 s (bands at 14 k-points) and 12 s (bands at 10 k-points) on 4 vCPUs (AMD EPYC).", "Our DFT code, r²SCAN+rVV10 single point with density of states (6 atoms, 108 k-points, 864-point k-mesh for the density of states): 14 s on 4 vCPUs (AMD EPYC).", "Our DFT code, r²SCAN+rVV10+SOC single point with density of states (6 atoms, 108 k-points, 864-point k-mesh for the density of states): 35 s on 16 vCPUs (AMD EPYC).", "Our DFT code, r²SCAN+rVV10+SOC single point with band energies (6 atoms, 108 k-points, bands at 9 k-points): 8 s on 16 vCPUs (AMD EPYC).", "Together these used 28 vCPU-minutes."]}}